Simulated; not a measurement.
{"formula": "KCuMgS2", "space_group": "P2/c", "property": "relaxed structure and formation energy", "method": {"name": "r²SCAN", "program": "dft", "known_error": "On compounds other than oxides and halides in our tests, it missed measured formation enthalpies by 0.06 eV per atom and volumes by 1.6% on average. Its competing phases and elements may have used any of our builds. Put on one zero, their energies agreed within 0.13 meV per atom in nine of ten, but about one magnetic run in fifty ended in another state."}, "notes": ["A learned potential took the relaxation's first steps, and DFT finished it. No distortion of lower symmetry was looked for, except any that an order of spins or orbitals brings, so the crystal may be unstable against one.", "The hull is built from a list of measured and predicted phases of these elements, in the same method. Most of those were relaxed by a learned potential and then loosely by DFT, which in a few left the potential's cell as it was.", "In our tests the cohesive energies of 22 transition metals missed by 0.4 eV per atom on average, and a compound carries its elements' errors in proportion.", "The formation energy is relative to bcc K, fcc Cu, hcp Mg and orthorhombic S₈.", "Our list of phases has no other structure of this formula, so none was compared.", "r²SCAN puts Cu's and Ag's filled d levels too high, so such a compound's gap is typically 0.6 to 1.1 eV too narrow, and can close."], "values": {"formation_energy_eV_per_atom": -1.178, "energy_above_hull_meV_per_atom": 21, "cohesive_energy_eV_per_atom": 3.65, "band_gap_eV": 2.78, "gap_is_direct": false, "least_direct_gap_eV": 2.81, "density_g_per_cm3": 2.69, "volume_Å3_per_atom": 23.61, "magnetic_order": "none", "dimensions_of_bonding": 3, "is_polar": false, "nearest_neighbours_Å": {"Cu–S": 2.13, "Mg–S": 2.48, "K–S": 3.27}, "neighbours": {"K": "6 S (2 at 3.27, 2 at 3.32 and 2 at 3.39 Å)", "Cu": "2 S at 2.13 Å (180° apart)", "Mg": "4 S (2 at 2.48 and 2 at 2.49 Å) [MgS₄ tetrahedron, angles 99 to 125°]", "S": "1 Cu at 2.13 Å, 2 Mg at 2.48 and 2.49 Å and 3 K (1 at 3.27, 1 at 3.32 and 1 at 3.39 Å)"}, "shortest_distances_of_other_pairs_Å": {"Cu–Mg": 3.11, "Cu–Cu": 3.22, "Mg–Mg": 3.22, "K–Cu": 3.66, "K–Mg": 3.87}, "lowest_mixture_of_other_formulas": [{"formula": "K3Cu4S4", "space_group": "Pbam", "share_of_atoms": 0.44, "formation_energy_eV_per_atom": -0.815, "structure_is_from": "the Materials Project"}, {"formula": "MgS", "space_group": "Fm-3m", "share_of_atoms": 0.32, "formation_energy_eV_per_atom": -1.677, "structure_is_from": "the Materials Project"}, {"formula": "K2MgS2", "space_group": "Ibam", "share_of_atoms": 0.2, "formation_energy_eV_per_atom": -1.517, "structure_is_by_analogy": true}, {"formula": "Cu", "share_of_atoms": 0.04}], "energy_above_that_mixture_meV_per_atom": 21}, "structure": {"cell": {"a": 7.121, "b": 5.382, "c": 6.436, "beta": 106.79}, "sites": [["K", "2e", 0, 0.2762, 0.25], ["Cu", "2b", 0.5, 0.5, 0], ["Mg", "2f", 0.5, 0.9954, 0.25], ["S", "4g", 0.2815, 0.216, 0.9321]], "relaxed_in": "r²SCAN", "before_relaxation": {"source": "a calculated one from the Alexandria database", "space_group": "P2/c", "cell": {"a": 7.145, "b": 5.369, "c": 6.578, "beta": 105.53}, "sites": [["K", "2e", 0, 0.2795, 0.25], ["Cu", "2b", 0.5, 0.5, 0], ["Mg", "2f", 0.5, 0.9945, 0.25], ["S", "4g", 0.2819, 0.2132, 0.9389]]}}, "notes_on_the_results": {"notes": ["Through its 4 S, Mg shares edges with 2 Mg. That count leaves out K and Cu.", "No moments survive from a start with parallel spins.", "The band gap is indirect, from the zone-boundary point k = (0.5, 0, 0) to a point near k = (0, 0.06, 0). The least direct gap lies at Γ. Here k is in the reciprocal axes of the conventional cell."]}, "run_times": {"relaxation_and_ground_state": ["The learned potential PET-MAD, first guess at the structure, which DFT may not use (10 atoms): 12 s on 4 vCPUs (AMD EPYC).", "r²SCAN single point, 2 runs (10 atoms): 8 s (48 k-points, spin-polarised) and 13 s (168 k-points) on 4 vCPUs (AMD EPYC).", "r²SCAN relaxation (10 atoms, 48 k-points, 6 steps): 12 s on 4 vCPUs (AMD EPYC).", "r²SCAN single point with band energies (10 atoms, 48 k-points, bands at 98 k-points): 8 s on 16 vCPUs (Intel Xeon).", "r²SCAN single point with band energies, 2 runs (10 atoms, 48 k-points): 8 s (bands at 27 k-points) and 9 s (bands at 9 k-points) on 4 vCPUs.", "Together these used 6.3 vCPU-minutes."]}}